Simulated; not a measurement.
{"compound": "Ga(C5H10NOS)3", "formula": "C15H30GaN3O3S3", "g_per_mol": 466.3, "ligands_with_charges_guessed_from_their_bond_lengths": {"C5H10NOS": "CCN(CC)C(=O)[S-], bound by 1 O and 1 S in the start"}, "crystal": "This packing is hypothetical. The start is the measured structure of In(C5H10NOS)3 (at 203 K, Horley et al., 1998, doi:10.1039/a806622a; COD 7027084), with its In replaced by Ga. A real crystal of the compound, if there is one, may pack or join in another way, which would probably make it less volatile. As it's used here, it's in P-1 and is made of molecules, with 2 C15H30GaN3O3S3 in a primitive cell.", "method": "Plane-wave PAW DFT in VASP 6.6.1, at 520 eV, without spin–orbit coupling. rev-vdW-DF2 relaxed the crystal, with its cell and in its starting symmetry unless a mode at Γ proved clearly unstable, and the free molecule. r²SCAN-D4, r²SCAN+rVV10 and, in all but the dearest crystals, PBE0-D4 are single points on those structures. The compound is taken to stay this crystal and to evaporate whole: melting, other crystal forms, the loss of a ligand and decomposition weren't calculated, so a value doesn't show that it can be sublimed. Each molecule is in a cube that keeps it over 9 Å from its images, with a dipole correction. The crystal's k-mesh is 2×2×2 for its energies, in a primitive cell of 9.3×9.5×13.6 Å, and repeats over at least 10.5 Å for its relaxation. PBE0's exact exchange is cut off at 7 Å in both phases. No larger or smaller molecule was tried in the vapour. Its vibrations weren't calculated, so it has no vapour pressure, and the crystal's stability is untested.", "known_errors": ["In a check against measurements, rev-vdW-DF2 met our marks for enthalpies and temperatures, but missed our mark for changes between like compounds. They're mostly halides, carbonyls, cyclopentadienyls and β-diketonates, with no amide or alkoxide. Some vibrations, single points and gases' shapes were redone after its first scores.", "On 69 measured crystals the enthalpy's mean error was 13% in rev-vdW-DF2, 13% in r²SCAN-D4, 19% in r²SCAN+rVV10 and 11% in PBE0-D4, with biases of +8%, +3%, +17% and +3%. Part of that is the measurements', as two of one compound differ by 13% on average, in the 39 that have several. In rev-vdW-DF2 the change between 92 like pairs was off by 14 kJ/mol (81% of its mean size), with the right sign in 40 of the 53 changes of 10 kJ/mol or more.", "On 29, the kelvins at which a measured pressure is reached were off by 8%, 12%, 8% and 12%, in that order of methods, and the pressures by a mean 1.0, 1.6, 1.0 and 1.7 powers of ten. For the 16 metal-organics, hypothetical packings included, log10 of the calculated pressure over the measured one averaged +1.2, +1.9, +0.1 and +2.4, and 9 M(acac)3's entropies of sublimation were 12 to 20% too high, which r²SCAN+rVV10's high enthalpies offset.", "Hypothetical packings were off by 24% in 25 enthalpies and 15% in 6 temperatures, in rev-vdW-DF2. The worst temperature, ZrBr4's, was off by -44%.", "A second DFT program, our DFT code, repeated 44 early crystals' static energies on the same structures. It differed by a mean 1.5% in r²SCAN+rVV10, but was always lower in rev-vdW-DF2: by 4 to 7% for compounds with carbon, and by up to 18% for halides.", "In small crystals, 680 eV (six tested) or finer grids (five) moved the static energies by 0.6% at most. Another 3 Å on the least vacuum and the mesh's least repeat (eleven) moved them by up to 0.3%, or 2% in SbI3. A larger cell for the vibrations moved six crystals' entropies by up to 1.6%, and their lowest optical modes by up to 7%, but in 39 whose first cell had forces of over 0.04 eV/Å it moved the entropy by up to 6%, and in 17 of those a low mode by 10 to 58%. ", "For a random 30 early molecules of over 35 atoms, a longer search of the gas's shapes, from another seed, gained at most 0.6 kJ/mol (0.3% of the static energy). "], "spin": {"net_unpaired_electrons": "0", "about": "No other spin of the crystal's own molecule was calculated."}, "sublimation": [{"change": "Ga(C5H10NOS)3, crystal → Ga(C5H10NOS)3, gas", "static_energy_kJ_per_mol": {"rev-vdW-DF2": 179.3, "r²SCAN-D4": 158.2, "r²SCAN+rVV10": 178.2, "PBE0-D4": 158.0, "range": "21.3 kJ/mol, 13% of their mean size"}, "enthalpy_at_298_K_kJ_per_mol_guessed_as_2RT_less": {"rev-vdW-DF2": 174.3, "r²SCAN-D4": 153.2, "r²SCAN+rVV10": 173.3, "PBE0-D4": 153.0, "range": "21.3 kJ/mol, 13% of their mean size"}}], "parts_of_the_first_static_energy_kJ_per_mol": {"parting_the_rigid_molecules_in_rev-vdW-DF2": 200.6, "their_relaxing_in_the_gas_in_rev-vdW-DF2": -21.4, "the_D4_term_of_r²SCAN-D4": 100.5, "the_D4_term_of_PBE0-D4": 169.4}, "in_rev-vdW-DF2": {"mean_bonds_Å": {"relaxed_crystal": {"Ga–O": 2.106, "Ga–S": 2.404}, "gas": {"Ga–O": 2.048, "Ga–S": 2.427}}, "crystal": {"density_g_per_cm3": 1.452, "short_contacts_between_molecules_Å": {"O···H": 2.28, "S···H": 2.71, "H···H": 2.13, "Ga···C": 4.39}, "space_group": "P-1", "hall_symbol": "-P 1", "cell_Å_and_degrees": [9.33, 9.496, 13.64, 80.469, 78.484, 64.701], "fractional_sites": "Ga 0.0878 0.2402 0.2641; S 0.2445 0.1543 0.4014; S 0.2050 0.0405 0.1494; S 0.8511 0.4467 0.3333; O 0.2682 0.3207 0.2332; O 0.0004 0.0642 0.3116; O 0.9679 0.3987 0.1475; N 0.4818 0.2483 0.3177; N 0.0832 0.8317 0.2444; N 0.7244 0.6091 0.1655; C 0.3400 0.2497 0.3110; C 0.0856 0.9724 0.2423; C 0.8466 0.4899 0.2041; C 0.6866 0.2022 0.1653; C 0.5212 0.2790 0.4865; C 0.1222 0.6666 0.4058; C 0.0287 0.7716 0.0901; C 0.5967 0.8562 0.2500; C 0.6223 0.6015 0.0116; C 0.5642 0.3213 0.2363; C 0.5668 0.1701 0.4044; C 0.0042 0.7677 0.3333; C 0.1530 0.7363 0.1587; C 0.5831 0.7099 0.2296; C 0.7306 0.6490 0.0562; H 0.7639 0.2528 0.1150; H 0.6268 0.1647 0.1194; H 0.7652 0.0984 0.2079; H 0.5911 0.2161 0.5484; H 0.3928 0.3197 0.5165; H 0.5487 0.3815 0.4576; H 0.0631 0.6101 0.4672; H 0.1641 0.7381 0.4388; H 0.2270 0.5738 0.3676; H 0.0763 0.6925 0.0298; H 0.9900 0.8928 0.0553; H 0.9225 0.7564 0.1334; H 0.4841 0.9313 0.2931; H 0.6176 0.9242 0.1792; H 0.6950 0.8261 0.2935; H 0.4955 0.6619 0.0432; H 0.6557 0.4747 0.0256; H 0.6348 0.6324 0.9299; H 0.6248 0.3715 0.2726; H 0.4739 0.4173 0.1958; H 0.6961 0.1283 0.3765; H 0.5409 0.0668 0.4331; H 0.9543 0.6969 0.3070; H 0.9048 0.8649 0.3706; H 0.1985 0.6122 0.1887; H 0.2554 0.7605 0.1175; H 0.5656 0.6402 0.3003; H 0.4784 0.7436 0.1911; H 0.8554 0.5926 0.0209; H 0.6948 0.7766 0.0422"}, "gas": {"Ga(C5H10NOS)3": {"search": "The learned potential OrbMol-v2 relaxed 40 shaken starts, with any groups turned, and no other isomer tried. DFT relaxed the shape that it has in the crystal's start, and the potential's lowest. They ended within 0.3 kJ/mol.", "ligand_atoms_at_bonding_distance": "Ga has 3 O and 3 S", "dipole_D": 1.73, "structure_Å": "Ga -0.043 0.109 0.146; S 0.339 1.518 2.090; S 0.094 -2.096 1.145; S -0.712 1.808 -1.449; O 1.945 0.591 0.270; O -1.930 -0.599 0.524; O 0.114 -0.626 -1.756; N 3.018 1.875 1.816; N -2.559 -2.571 1.474; N -0.369 0.384 -3.739; C 1.888 1.315 1.339; C -1.593 -1.736 1.044; C -0.293 0.422 -2.396; C 4.989 0.382 1.576; C 2.860 4.187 2.712; C -4.454 -1.369 2.541; C -2.243 -5.000 1.052; C 0.314 2.420 -4.990; C -1.155 -1.821 -4.569; C 4.285 1.654 1.109; C 3.032 2.701 3.022; C -3.967 -2.179 1.342; C -2.256 -3.868 2.077; C -0.834 1.526 -4.526; C 0.012 -0.843 -4.450; H 5.948 0.259 1.050; H 4.362 -0.496 1.365; H 5.194 0.413 2.658; H 2.900 4.778 3.639; H 1.888 4.363 2.229; H 3.654 4.549 2.042; H -5.518 -1.115 2.425; H -3.880 -0.435 2.624; H -4.339 -1.935 3.478; H -2.034 -5.961 1.545; H -1.463 -4.819 0.298; H -3.213 -5.085 0.538; H -0.073 3.254 -5.595; H 1.035 1.859 -5.604; H 0.844 2.837 -4.122; H -2.007 -1.364 -5.094; H -1.486 -2.135 -3.569; H -0.848 -2.716 -5.131; H 4.915 2.540 1.286; H 4.071 1.599 0.033; H 3.990 2.516 3.537; H 2.228 2.349 3.685; H -4.554 -3.105 1.227; H -4.073 -1.594 0.418; H -3.012 -4.055 2.857; H -1.279 -3.790 2.577; H -1.542 2.097 -3.909; H -1.393 1.127 -5.389; H 0.845 -1.307 -3.906; H 0.379 -0.544 -5.445"}}}, "run_times": ["r²SCAN single point on a molecule, to choose its spin, in VASP (55 atoms): 132 s on 16 vCPUs (AMD EPYC).", "rev-vdW-DF2 relaxation of a crystal and its cell in VASP (110 atoms): 1,877 s on 16 vCPUs (AMD EPYC).", "single points on a crystal, up to r²SCAN+rVV10, in VASP (110 atoms): 1,547 s on 16 vCPUs (AMD EPYC).", "single points on a crystal, up to PBE0, in VASP (110 atoms): 4,416 s on 32 vCPUs (AMD EPYC).", "rev-vdW-DF2 single point on a molecule in its crystal's shape, in VASP (55 atoms): 198 s on 16 vCPUs (AMD EPYC).", "a search of a molecule's shapes, with the learned potential OrbMol-v2 (55 atoms): 185 s on 8 vCPUs (AMD EPYC).", "rev-vdW-DF2 relaxation of a molecule in VASP, 2 runs (55 atoms): 1,148 to 3,127 s each on 16 vCPUs (AMD EPYC).", "single points on a molecule, up to r²SCAN+rVV10, in VASP (55 atoms): 1,177 s on 16 vCPUs (AMD EPYC).", "single points on a molecule, up to PBE0, in VASP (55 atoms): 1,227 s on 16 vCPUs (AMD EPYC)."]}